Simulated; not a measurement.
{"formula": "Mg2V2O7", "space_group": "C2/c", "property": "lattice thermal conductivity", "of": {"temperature_K": 300}, "method": {"name": "the phonons' Boltzmann equation with three-phonon, four-phonon and isotope scattering, and wave-like tunnelling between branches, on forces from r²SCAN", "program": "The DFT code, phono3py 4.13 and FourPhonon 1.3, with our own scripts for the force constants", "known_error": "In our test of r²SCAN near 300 K on 44 crystals that are bonded in three dimensions, it lay typically 13% above single crystals' measured values and 50% above polycrystals', and one in ten was off by a factor of 2."}, "notes": ["The crystal is taken as perfectly ordered, and any mixing of its elements on one kind of site, as in a solid solution, would usually lower the conductivity, and greatly if their masses differ widely.", "The conductivity is a mean over directions, for the perfect lattice as it is at 0 K, whether or not that survives to this temperature.", "The force constants were fitted to the forces in 70 randomly displaced supercells, with Born charges found by perturbation theory with r²SCAN.", "The strongest bonds set the cubic forces' share, which says little of a loosely held atom.", "The carriers' medians are weighted by the heat that each mode carries, and that of the free path needn't be the product of the other two. These medians follow whichever modes still carry the heat, so more scattering can raise them.", "Branches are counted from the lowest at each wavevector.", "The phonons' mesh has 250 wavevectors, and a listed mode's share of the heat is that of all its equivalent wavevectors together. The modes nearest Γ also stand for the longer waves that the mesh misses, so their shares, and those of the lowest frequencies, depend on the mesh. The four-phonon rates are sampled at random, so the lifetime and share of a mode that is scattered mostly that way can be far off.", "Tunnelling between branches is in the conductivity, and is left out of the shares of the heat and of the medians.", "An element's sites are numbered in the order in which the structure lists them.", "Wavevectors q are in the reciprocal axes of the conventional cell.", "The remaining notes are on the crystal's structure and ground state.", "In our tests on thirteen oxides of pentavalent V, the gap in r²SCAN was from 13% narrower than the measured one to 30% wider, and more often wider."], "structure": {"cell": {"a": 7.51, "b": 8.291, "c": 10.124, "beta": 111.64}, "sites": [["Mg", "8f", 0.1764, 0.0742, 0.4792], ["V", "8f", 0.2413, 0.2609, 0.7926], ["O", "4e", 0, 0.6781, 0.25], ["O", "8f", 0.1112, 0.094, 0.1042], ["O", "8f", 0.2203, 0.2638, 0.3628], ["O", "8f", 0.2221, 0.4105, 0.1177]], "relaxed_in": "r²SCAN", "starting_structure": "a guess, made by putting other elements into another crystal's structure, and relaxing or resizing it with learned potentials"}, "values": {"conductivity_W_per_m_K": 3.4, "conductivity_by_axis_W_per_m_K": {"a": 3.2, "b": 2.9, "c": 4.1}, "principal_conductivities_W_per_m_K": [2.9, 3.2, 4.2], "isotopically_pure_conductivity_W_per_m_K": 3.4, "conductivity_in_100_nm_grains_W_per_m_K": 2.7, "conductivity_by_axis_within_one_100_nm_grain_W_per_m_K": {"a": 2.5, "b": 2.4, "c": 3.3}, "frequency_below_which_heat_is_carried_in_100_nm_grains_cm-1": {"50%": 107, "90%": 329}, "percent_of_heat_by_the_lowest_three_branches_in_100_nm_grains": 39, "lattice_thermal_diffusivity_mm2_per_s": 1.5, "isochoric_heat_capacity_MJ_per_m3_K": 2.22, "heat_carriers": {"median_free_path_nm": 9.4, "median_speed_km_per_s": 2.7, "median_lifetime_ps": 4.0, "percent_of_heat_capacity_that_carries_half_the_heat": 1.1}, "frequency_below_which_heat_is_carried_cm-1": {"50%": 64, "90%": 297}, "percent_of_heat_by_frequency_cm-1": {"0 to 50": 45, "50 to 100": 16, "100 to 150": 11, "150 to 200": 7, "200 to 250": 6, "250 to 300": 5, "300 to 350": 4, "350 to 400": 2, "over 400": 4}, "percent_of_heat_by_branch": {"1": 26, "2": 21, "3": 7, "4": 4, "5": 2, "6": 3, "7 to 66": 38}, "modes_that_carry_the_most_heat": [{"branch": 1, "at": "q = (0, 0, 1/5)", "equivalent_wavevectors": 2, "frequency_cm-1": 24, "speed_km_per_s": 3.6, "lifetime_ps": 87, "percent_of_heat": 6.7}, {"branch": 2, "at": "q = (1/5, 0, 0)", "equivalent_wavevectors": 2, "frequency_cm-1": 29, "speed_km_per_s": 3.1, "lifetime_ps": 52, "percent_of_heat": 3.9}, {"branch": 1, "at": "q = (1/5, 0, 0)", "equivalent_wavevectors": 2, "frequency_cm-1": 29, "speed_km_per_s": 3.1, "lifetime_ps": 48, "percent_of_heat": 3.6}, {"branch": 2, "at": "q = (0, 1/5, 1/5)", "equivalent_wavevectors": 4, "frequency_cm-1": 38, "speed_km_per_s": 3.4, "lifetime_ps": 23, "percent_of_heat": 3.3}, {"branch": 1, "at": "q = (0, 1/5, 0)", "equivalent_wavevectors": 2, "frequency_cm-1": 24, "speed_km_per_s": 3.0, "lifetime_ps": 47, "percent_of_heat": 3.1}, {"branch": 1, "at": "q = (1/5, 0, −1/5)", "equivalent_wavevectors": 2, "frequency_cm-1": 30, "speed_km_per_s": 3.6, "lifetime_ps": 25, "percent_of_heat": 2.6}, {"branch": 2, "at": "q = (0, 0, 1/5)", "equivalent_wavevectors": 2, "frequency_cm-1": 31, "speed_km_per_s": 4.1, "lifetime_ps": 25, "percent_of_heat": 2.6}, {"branch": 2, "at": "q = (1/5, 1/5, −1/5)", "equivalent_wavevectors": 4, "frequency_cm-1": 45, "speed_km_per_s": 3.5, "lifetime_ps": 15, "percent_of_heat": 2.4}], "heat_capacity_weighted_anharmonic_linewidth_percent_of_frequency": 2.7, "cubic_forces_at_classical_thermal_displacements_percent_of_harmonic": 15, "four_phonon_percent_of_heat_carrying_phonons_scattering": 26, "tunnelling_percent_of_conductivity": 17}, "ground_state": {"method": "r²SCAN", "program": "dft", "energy_above_hull_meV_per_atom": 9, "magnetic_order": "none"}, "notes_on_the_results": {"notes": ["The direction of the lowest principal value lies along b.", "The conductivity would be 46% higher without four-phonon scattering, and 1% lower in the relaxation-time approximation.", "Our own correction for the longest sound waves, which phono3py's mesh samples poorly, gives 13% of the conductivity.", "The grains' walls are taken to scatter every phonon. The conductivity in grains includes 0.60 W/(m K) of tunnelling, which was calculated again with the walls' scattering added to the modes' widths. The values by axis within one grain include tunnelling.", "Tunnelling isn't calculated again for the mean values without four-phonon scattering and with one isotope of each element, but is held at 0.60 W/(m K).", "By the fitted force constants, the lowest optical mode at Γ is 68 cm⁻¹, with 82% of its kinetic energy on O (44% on O4 and 23% on O1) and 13% on V; and the lowest mode of the waves that double the cell, at q = (0, 0, 1/2), is 58 cm⁻¹, moving the atoms mostly along a, with 45% of its kinetic energy on O (15% on O4 and 12% on O3), 40% on V and 14% on Mg. A mode can be low because its atoms are heavy, so these shares needn't show which atom is held most loosely.", "A separate calculation of its harmonic spectrum, by frozen waves, found no imaginary mode at its own wavevectors.", "The remaining notes are on the crystal's structure and ground state.", "The crystal lies 9 meV per atom above another structure of this formula, a measured one (COD 9009746) in space group P2_1/c."]}, "run_times": {"this_property": ["Drawing of randomly displaced supercells: 2 s on 4 vCPUs (Intel Xeon).", "r²SCAN single point, 60 runs: from 11 s (110 atoms, 2 k-points) to 43 s (110 atoms, 2×2×2 k-mesh) on 16 vCPUs, summing to 18 min.", "r²SCAN single point, 14 runs: from 13 s to 26 s (both of those: 66 atoms, 4 k-points) on 4 vCPUs (AMD EPYC), summing to 5.0 min.", "r²SCAN DFPT permittivity and Born charges with their ground state (22 atoms, 30 k-points, further k-points of its own for the field's response): 15 s on 16 vCPUs (AMD EPYC).", "phono3py and FourPhonon, phonon Boltzmann transport with three-phonon scattering and randomly sampled four-phonon processes, after a fit of force constants to given forces (22 atoms, 250 three-phonon q-points): 5.2 min on 16 vCPUs (Intel Xeon).", "Together these used 6.6 vCPU-hours."]}}